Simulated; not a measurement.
{"formula": "CsKSn2O3", "space_group": "R-3m", "property": "electric field gradients and quadrupole couplings", "method": {"name": "r²SCAN+rVV10", "program": "dft", "known_error": "In our tests on 74 crystals, 83 quadrupole couplings of various elements lay typically 10% from the measured ones, and within 25% four times in five, though small ones can be far off."}, "notes": ["The gradients are for atoms at rest. Vzz is the tensor's principal value of largest size. A coupling is the size of eQVzz/h, for the isotope's tabulated quadrupole moment Q (Stone, IAEA, INDC(NDS)-0833, 2021).", "Spin–orbit coupling is left out, which can move the gradients at and beside Sn. In our tests it moved some heavy elements' by next to nothing, and Bi's in Bi₂Se₃ by over half.", "The remaining notes are on the crystal's structure and ground state.", "The gap in r²SCAN+rVV10 is typically 20 to 30% too narrow, by our tests."], "values": {"sites": {"Cs": {"Vzz_1e21_V_per_m2": -17.2, "asymmetry": 0.0, "isotope": "133Cs", "quadrupole_coupling_size_MHz": 1.43, "highest_NQR_line_MHz": 0.306}, "K": {"Vzz_1e21_V_per_m2": 3.28, "asymmetry": 0.0, "Vzz_axis": "along c", "isotope": "39K", "quadrupole_coupling_size_MHz": 4.79, "highest_NQR_line_MHz": 2.39}, "Sn": {"Vzz_1e21_V_per_m2": -21.8, "asymmetry": 0.0}, "O": {"Vzz_1e21_V_per_m2": 9.47, "asymmetry": 0.32, "isotope": "17O", "quadrupole_coupling_size_MHz": 5.86, "highest_NQR_line_MHz": 1.72}}}, "structure": {"cell": {"a": 6.036, "c": 15.685}, "sites": [["Cs", "3a", 0, 0, 0], ["K", "3b", 0, 0, 0.5], ["Sn", "6c", 0, 0, 0.2342], ["O", "9d", 0.5, 0, 0.5]], "relaxed_in": "r²SCAN+rVV10", "starting_structure": "a calculated one, made by putting other elements into a structure from the Materials Project or the Crystallography Open Database and relaxing it with the learned potential PET-OMat"}, "ground_state": {"method": "r²SCAN+rVV10", "program": "dft", "energy_above_hull_meV_per_atom": 21, "magnetic_order": "none"}, "run_times": {"this_property": ["r²SCAN+rVV10 single point with electric field gradients (7 atoms, 6×6×6 k-mesh): 7 s on 4 vCPUs (AMD EPYC)."]}}